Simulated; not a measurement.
{"formula": "SrLa4P5", "space_group": "Immm", "property": "electric field gradients and quadrupole couplings", "method": {"name": "r²SCAN+rVV10", "program": "our DFT code", "known_error": "In our tests on 74 crystals, 83 quadrupole couplings of various elements lay typically 10% from the measured ones, and within 25% four times in five, though small ones can be far off."}, "notes": ["The gradients are for atoms at rest. Vzz is the tensor's principal value of largest size. A coupling is the size of eQVzz/h, for the isotope's tabulated quadrupole moment Q (Stone, IAEA, INDC(NDS)-0833, 2021). A site's number counts its element's sites in the structure's order."], "caution": "Some of these results are doubtful; see the notes after them.", "structure": {"cell": {"a": 4.292, "b": 6.06, "c": 21.496}, "sites": [["Sr", "2a", 0, 0, 0], ["La", "4i", 0, 0, 0.2002], ["La", "4i", 0, 0, 0.4014], ["P", "2d", 0.5, 0, 0.5], ["P", "4j", 0.5, 0, 0.1062], ["P", "4j", 0.5, 0, 0.3015]], "relaxed_in": "r²SCAN+rVV10", "starting_structure": "a calculated one from the Alexandria database"}, "values": {"sites": {"Sr": {"Vzz_1e21_V_per_m2": -2.71, "asymmetry": 0.67, "isotope": "87Sr", "quadrupole_coupling_size_MHz": 20.0, "highest_NQR_line_MHz": 3.21}, "La1": {"Vzz_1e21_V_per_m2": -1.29, "asymmetry": 0.92, "Vzz_axis": "along a", "isotope": "139La", "quadrupole_coupling_size_MHz": 6.45, "highest_NQR_line_MHz": 1.26}, "La2": {"Vzz_1e21_V_per_m2": 1.17, "asymmetry": 0.81, "Vzz_axis": "along b (towards a neighbouring P)", "isotope": "139La", "quadrupole_coupling_size_MHz": 5.85, "highest_NQR_line_MHz": 1.17}, "P1": {"Vzz_1e21_V_per_m2": -0.47, "asymmetry": 0.46}, "P2": {"Vzz_1e21_V_per_m2": 0.55, "asymmetry": 0.17}, "P3": {"Vzz_1e21_V_per_m2": -0.47, "asymmetry": 0.8}}}, "ground_state": {"method": "r²SCAN+rVV10", "program": "our DFT code", "energy_above_hull_meV_per_atom": 77, "magnetic_order": "none"}, "repeats": [{"of": "a calculation of field gradients", "report": ["Electric field gradients at La, by VASP in r²SCAN+rVV10, for the crystal at rest. Vzz is the tensor's principal value of largest size, in 10²¹ V/m², and η its asymmetry. C_Q is the size of eQVzz/h, for ¹³⁹La, which has spin 7/2 and Q = +206 mb. Every atom is held where it was in our DFT code's calculation of the field gradients.", "La1: Vzz = −1.20 along a and η = 0.88, so ¹³⁹La has C_Q = 5.96 MHz and its highest NQR line at 1.17 MHz.", "La2: Vzz = +1.24 along b (towards a neighbouring P) and η = 0.75, so ¹³⁹La has C_Q = 6.20 MHz and its highest NQR line at 1.25 MHz.", "Of these sites La2 counts, since its gradient is the largest.", "Vzz at other sites: Sr −2.91, P1 −0.44, P2 +0.54, P3 −0.47.", "In our tests in r²SCAN, gradients of over 10²¹ V/m² differed between the two codes by 2.5% in the median, and by 14% or more at one site in ten.", "The number of sites follows from the structure, which the repeat holds, so it isn't checked."]}], "notes_on_the_results": {"notes": ["At Sr, P1, P2 and P3, a coarser mesh of k-points may change the gradient by up to a quarter, or by 0.04 × 10²¹ V/m² where it is small.", "Where the asymmetry is near 1, Vzz's sign and axis say little."]}, "run_times": {"this_property": ["Our DFT code, r²SCAN+rVV10 single point with electric field gradients, 2 runs (10 atoms): 16 s (675 k-points) and 21 s (1,620 k-points) on 16 vCPUs (AMD EPYC)."]}}